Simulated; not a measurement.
{"formula": "AcB12H12", "space_group": "P31c", "property": "relaxed structure and formation energy", "method": {"name": "r²SCAN", "program": "dft", "known_error": "On compounds other than oxides and halides in our tests, it missed measured formation enthalpies by 0.06 eV per atom and volumes by 1.6% on average."}, "notes": ["A learned potential took the relaxation's first steps, and DFT finished it. No distortion of lower symmetry was looked for, except any that an order of spins or orbitals brings, so the crystal may be unstable against one.", "The values with spin–orbit coupling rest on a further run, with no atom moved and the spins started along c. All the others leave it out.", "The hull is built from a list of measured and predicted phases of these elements, in the same method. Most of those were relaxed by a learned potential and then loosely by DFT, which in a few left the potential's cell as it was.", "The states at the Fermi level are averaged over about 0.1 eV.", "The formation energy leaves out zero-point energy, which matters with so much hydrogen.", "A label such as B1 counts that element's sites, in the structure's order.", "The formation energy is relative to fcc Ac, α-rhombohedral B and H₂ molecules.", "Our list of phases has no other structure of this formula, so none was compared.", "Actinium has no stable isotope, so this crystal is radioactive.", "r²SCAN can give a metal moments that are too large, or that the real one lacks, and can choose the wrong order."], "structure": {"cell": {"a": 7.167, "c": 11.218}, "sites": [["Ac", "2b", "1/3", "2/3", -0.0054], ["B", "6c", 0.078, 0.4696, 0.3456], ["B", "6c", 0.1339, 0.7236, 0.4021], ["B", "6c", 0.1751, 0.5428, 0.4929], ["B", "6c", 0.2127, 0.7048, 0.2542], ["H", "6c", 0.0034, 0.7713, 0.9226], ["H", "6c", 0.0713, 0.4583, 0.5805], ["H", "6c", 0.1006, 0.4304, 0.8189], ["H", "6c", 0.1243, 0.7341, 0.1709]], "relaxed_in": "r²SCAN", "before_relaxation": {"source": "a guess, made by putting other elements into another crystal's structure, and relaxing or resizing it with learned potentials", "space_group": "P31c", "cell": {"a": 7.089, "c": 11.528}, "sites": [["Ac", "2b", "1/3", "2/3", 0], ["B", "6c", 0.075, 0.4725, 0.3453], ["B", "6c", 0.1373, 0.7298, 0.401], ["B", "6c", 0.1738, 0.5453, 0.4885], ["B", "6c", 0.2133, 0.707, 0.2574], ["H", "6c", 0.0018, 0.7759, 0.9229], ["H", "6c", 0.0642, 0.4589, 0.5732], ["H", "6c", 0.1085, 0.4436, 0.8203], ["H", "6c", 0.1257, 0.7373, 0.1754]]}}, "values": {"formation_energy_eV_per_atom": -0.296, "energy_above_hull_meV_per_atom": 0, "cohesive_energy_eV_per_atom": 4.53, "band_gap_eV": 0.0, "states_at_fermi_level_per_eV_per_atom": 0.18, "unenhanced_sommerfeld_coefficient_mJ_per_K2_per_mol_of_atoms": 0.42, "density_g_per_cm3": 2.45, "volume_Å3_per_atom": 9.98, "magnetic_order": "ferromagnetic", "kind_of_order_is_decided_in_this_method": true, "net_moment_μB_per_formula_unit": 1.0, "formation_energy_with_spin_orbit_eV_per_atom": -0.295, "band_gap_with_spin_orbit_eV": 0.0, "states_at_fermi_level_with_spin_orbit_per_eV_per_atom": 0.19, "dimensions_of_bonding": 3, "is_polar": true, "nearest_neighbours_Å": {"B–H": 1.2, "Ac–H": 2.59}, "neighbours": {"Ac": "12 H at 2.59 to 2.93 Å [distorted AcH₁₂ icosahedron]", "B1, B2, B3 and B4": "1 H at 1.20 to 1.21 Å and 5 B at 1.77 to 1.79 Å", "H1, H2 and H4": "1 B at 1.20 to 1.21 Å and 1 Ac at 2.67 to 2.93 Å", "H3": "1 B at 1.20 Å and 1 Ac at 2.59 Å"}, "shortest_distances_of_other_pairs_Å": {"Ac–B": 3.09}, "lowest_mixture_of_other_formulas": [{"formula": "B14H16", "space_group": "C2/c", "share_of_atoms": 0.6, "formation_energy_eV_per_atom": -0.108, "structure_is_by_analogy": true}, {"formula": "Ac(BH4)3", "space_group": "Fm-3c", "share_of_atoms": 0.213, "formation_energy_eV_per_atom": -0.355, "structure_is_by_analogy": true}, {"formula": "AcB6", "space_group": "Pm-3m", "share_of_atoms": 0.187, "formation_energy_eV_per_atom": -0.607, "structure_is_by_analogy": true}], "energy_above_that_mixture_meV_per_atom": -42}, "notes_on_the_results": {"notes": ["The relaxed crystal is itself among the listed phases, one built by analogy with a form of SrB₁₂H₁₂.", "Its Fermi level lies about 0.2 eV above a gap of about 5.7 eV, with 2 electrons between them for every 50 atoms. A functional without exact exchange, or a high symmetry, can spread out a carrier that the real crystal traps."]}, "run_times": {"relaxation_and_ground_state": ["The learned potential PET-MAD, first guess at the structure, which DFT may not use (50 atoms): 16 s on 4 vCPUs (AMD EPYC).", "r²SCAN single point, 12 runs: from 14 s (50 atoms, 81 k-points, light settings) to 12 min (100 atoms, 48 k-points, spin-polarised, light settings) on 16 vCPUs (Intel Xeon), summing to 27 min.", "r²SCAN relaxation, 2 runs (50 atoms, 81 k-points): 1.7 min (11 steps) and 3.8 min (spin-polarised, 7 steps) on 16 vCPUs (AMD EPYC).", "r²SCAN single point with band energies, 2 runs (50 atoms, 245 k-points, spin-polarised): 2.6 min (bands at 9 k-points) and 4.5 min (bands at 76 k-points) on 16 vCPUs (Intel Xeon).", "r²SCAN single point with density of states (50 atoms, 48 k-points, 384-point k-mesh for the density of states, spin-polarised): 92 s on 16 vCPUs (Intel Xeon).", "r²SCAN+SOC single point with density of states (50 atoms, 48 k-points, 384-point k-mesh for the density of states): 13 min on 16 vCPUs (Intel Xeon).", "Together these used 14 vCPU-hours."]}}